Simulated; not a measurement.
{"formula": "Cu2CdSiTeSe3", "space_group": "Cm", "property": "point defect", "of": {"defect": "Se vacancy", "site": ["Se", "2a", 0.8913, 0, 0.7448]}, "method": {"name": "r²SCAN supercell at one k-point, searched from several starting structures in PBEsol, corrected for its size, and set against HSE06's band edges", "program": "VASP 6.6.1, with our DFT code for the band edges and the permittivity, and pydefect 0.10.1 for the correction", "known_error": "Seven anion vacancies' levels were 0.6 eV from measured ones on average; formation energies were 0.5 eV off for Schottky and Frenkel pairs, nearly all in halides, and a like calculation of neutral oxygen vacancies was 0.8 eV off."}, "notes": ["Only the nearest neighbours are listed, so longer bonds may be left out.", "The remaining notes are on the crystal's structure and ground state.", "r²SCAN puts Cu's and Ag's filled d levels too high, so such a compound's gap is typically 0.6 to 1.1 eV too narrow, and can close."], "caution": "Some of these results are doubtful; see the notes after them.", "structure": {"cell": {"a": 8.287, "b": 8.237, "c": 6.878, "beta": 126.03}, "sites": [["Cu", "4b", 0, 0.2373, 0], ["Cd", "2a", 0.4943, 0, 0.4776], ["Si", "2a", 0.9767, 0, 0.4798], ["Te", "2a", 0.3524, 0, 0.7599], ["Se", "2a", 0.8913, 0, 0.7448], ["Se", "4b", 0.3576, 0.2779, 0.2237]], "relaxed_in": "r²SCAN", "starting_structure": "a calculated one from the Open Quantum Materials Database"}, "values": {"host_band_gap_eV": 1.37, "stable_charges": [0], "transition_levels": [], "formation_energy_with_fermi_level_at_valence_band_top_eV": {"0": 1.79, "-2": 4.6}, "formation_energy_with_fermi_level_in_mid_gap_eV": 1.79, "growth_for_these_energies": {"favours_the_defect": "most", "chemical_potentials_from_elements_at_0_K_eV": {"Se": -0.62}, "in_equilibrium_with": ["the phases into which the crystal would decompose, in its place", "solid Cu₄Si from our own calculations", "solid Cu₃SiSe₄ from OQMD", "solid SiSe₂ (structure by analogy)"]}}, "ground_state": {"method": "r²SCAN", "program": "our DFT code", "energy_above_hull_meV_per_atom": 21, "magnetic_order": "none"}, "notes_on_the_results": {"notes": ["Charges from +2 to −2 were calculated, in a supercell of 48 atoms whose images lie 10.7 Å apart. There, at one mean-value k-point, away from Γ, VASP relaxed 14 defect structures with PBEsol, and then, with r²SCAN, the best at each charge that the defect held. A relaxation stops, often at its first step in the second functional, once it is predicted to gain under 4 meV more in the first or 8 meV in the second, and that gain is counted. One that runs out of steps may have up to 50 meV left. The size correction (after Kumagai and Oba) uses a static permittivity of 11.2 to 12.0 by axis. Of two sites it is on the one that is lowest at a charge of +2, by 0.01 eV in PBEsol. Its other charges were started only there, and on another site its levels may differ.", "Aligned by the mean electrostatic potential, HSE06's valence-band top lies 0.56 eV below r²SCAN's, and its conduction-band bottom 0.12 eV above r²SCAN's, whose gap is 0.69 eV with the supercell's settings. These values leave out spin–orbit coupling, which narrows the ground state's gap by 0.06 eV. Unless it is said below, a deep level stays put while those edges move, so its depth changes by that edge's shift.", "The defect is neutral at every Fermi level, with no level in the gap. No negative state was found to be stable in the gap (though the crossing (0/−1) lies only 0.04 eV inside the conduction band).", "At a charge of 0, its nearest Si (at first 2.31 Å away) moves about 0.2 Å inwards, its 2 nearest Cu (at first 2.42 Å away) move about 0.7 Å outwards, and its nearest Cd (at first 2.66 Å away) moves about 0.65 Å inwards.", "At a charge of −2 it or the atoms near it can rearrange, but the best such structure that was found misses being stable by 0.06 eV where it comes nearest: one Cd atom nearby moves 2.2 Å, into the empty site, and then has 2 Cu at 2.60 Å and 1 Si at 2.66 Å.", "These energies put the crystal 21 meV per atom above its competing phases of other formulas, which is within the functional's error, so it is taken as level with them, which narrows the chemical potentials' range or fixes them.", "These numbers aren't settled, and are only for information. With the Fermi level at the valence-band top, the formation energy came out at 3.20 eV at a charge of −1."]}, "run_times": {"this_property": ["Our DFT code, r²SCAN single point (8 atoms, 60 k-points): 6 s on 4 vCPUs (AMD EPYC 9R45).", "Our DFT code, HSE06 single point with band energies (8 atoms, 75 k-points, bands at 3 k-points): 87 s on 16 vCPUs (Intel Xeon 6975P-C).", "Our DFT code, r²SCAN single point with band energies (8 atoms, 5×5×5 k-mesh, bands at 4 k-points): 13 s on 4 vCPUs (Intel Xeon 6975P-C).", "Our DFT code, r²SCAN DFPT Γ-point phonons, permittivity and Born charges with their ground state (8 atoms, 200 k-points, further k-points of its own for the field's response): 3.0 min on 16 vCPUs (AMD EPYC).", "pydefect, finite-size charge corrections, 12 runs: 2 to 5 s each on 4 vCPUs, summing to 35 s.", "Its runs, timed or not, include those on the perfect crystal, and any on an element, but not those behind its hull of competing phases."]}}